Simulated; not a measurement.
{"subject": "A step of wet etching: the Zr–N bond of ZrF₃–NHZr(OH)₃, attacked in water by H₂O₂, keeping its O–O bond, with 3 further water molecules", "context": "The cluster is a free molecule that stands for one site of the oxidised surface of a nitride of Zr, with no lattice to hold it. A metal starts with at most four neighbours here, fewer than it has in many solids, and so may react far more easily than its film. Its levels include its uptake of water, which is taken to be fast, so they aren't like for like with a nonmetal's. It can take up only the case's own few waters, which it shares with any second metal, so it may still have too few. The etchant is met in peroxide baths. Clusters and etchants are crossed systematically, so this needn't be a workable etch, and one step's rate isn't a film's etch rate.", "cluster_smiles": "[OH][Zr]([OH])([OH])[NH:2][Zr:1]([F])([F])[F]", "etchant_smiles": "[OH:3]O", "numbered_atoms": "1 is the centre, 2 leaves it, and 3 or an atom like it attacks. Protons on N, O, S and halogens are free to move, so the names are of the starting forms.", "total_charge": 0, "method": {"search": "A learned potential (OrbMol-v2), with a correction for the solvent that we fitted to DFT, searched at random for the complexes, intermediates and saddles, with protons passing directly or by way of the other molecules. It kept only paths on which the named etchant breaks the named bond, though a water may bind the centre too, and which leave the cluster's other bonds whole. So an attack by another of the molecules, on another bond or on a capping group may be faster. It also left out structures with a further bridge to a metal, which can be much lower. Most of that search ran on a quicker network that we taught to copy the potential, which then refined the lowest. A second search tried more of the waters on each metal, and other ways of sharing them and their protons, at the minima and saddles of the likelier paths, and a third did so again at those that then seemed to decide the barrier. DFT converged those that seemed clearly lower, and ωB97M-V chose among them. B3LYP-D4 binds each of a metal's ligands about 10 kJ/mol more weakly than ωB97M-V. That, and its liking for H₃O⁺, were then allowed for in choosing those forms, the paths and the side wells. All structures are closed shells, so no path by way of radicals, or of the solid's own electrons and holes, was searched.", "structures_and_vibrations": "B3LYP-D4 in PySCF, in a C-PCM continuum of water with SMD's radii (but at least 2 Å for metals), then converged the lowest candidates, followed each saddle downhill to both its ends by relaxations in short steps, and gave the vibrations, by differences of its forces. Its basis is def2-SVP on H to F, and def2-TZVP on heavier atoms without the main groups' f functions, with diffuse functions on N, chalcogens and halogens. Every structure, vibration and energy here is from DFT or beyond. ", "energies": "Final energies are single points by PySCF, in the def2-TZVPD basis with density fitting, in SMD's continuum of water at 25 °C, with SMD18's radii for Br and I and at least 2 Å for each metal. Elements past Kr have def2's scalar-relativistic core potentials, and there is no other relativity, no spin–orbit coupling and no counterpoise correction. The second continuum is C-PCM, with 1.2 times the van der Waals radii (1.32 Å for H, and at least 2.4 Å for metals) and no surface tensions. The values in a vacuum are on the same structures. There most ions with two or more negative charges don't bind their last electrons, which only the basis holds in. CCSD(T) is a composite estimate of its basis limit in a vacuum, with ωB97M-V's solvation energy added: Hartree–Fock in quadruple zeta, MP2's correlation extrapolated from triple and quadruple zeta (both by PySCF), and Psi4's DLPNO-CCSD(T) less its local MP2 in triple zeta, with its normal cut-offs, but for a tight one on pairs and looser ones on triples. The bases are jun-cc-pV(n+d)Z for H, B to F and Al to Cl, cc-pwCVnZ for the d block, and aug-cc-pwCVnZ less its highest diffuse shell for the heavier p block, with core potentials from Cu on. The d block's outer cores and the heavier p block's d shells are correlated, and other cores are frozen. On 14 small reactions of ours, the local approximation was 0.014 eV (0.6% of their mean size) from canonical CCSD(T) on average, and at most 0.04 eV (3%), and bound every complex a little too weakly.", "charges_and_bond_orders": "Charges, Wiberg's bond orders (both in intrinsic atomic orbitals) and frontier levels are ωB97M-V's in SMD. Atoms are numbered by their lines in that point's own structure, and angles are in degrees.", "free_energies": "A free energy adds to each method's energy the zero-point and thermal terms of a rigid rotor and harmonic oscillator, with Grimme's free-rotor entropy for soft modes, at 1 mol/L. Each state is the lowest arrangement that was found for it, with no symmetry number or entropy of conformers, so values are for one bond. Changes of conformer and of hydrogen bonds, the moves of protons away from an intermediate's centre or within the reactants' and products' complexes, and a metal's uptake of water are all taken to be fast.", "barriers_and_rates": "The barrier is the largest rise in free energy along the path, from the separate reactants, their complex, or any intermediate that is reached before that rise's top. B3LYP-D4, with estimated thermal terms, judges which minima off the path are so reached. But where such a minimum seemed deep enough to raise the barrier, and its way in lay within about 30 kJ/mol of that top, ωB97M-V at 25 °C settles it for all methods. Every method's barrier is along the path that is lowest by ωB97M-V, which needn't be its own lowest. Rates are Eyring's, with no tunnelling or recrossing. The continuum is that of pure water at 25 °C at every temperature, which is a rough stand-in for a hot or concentrated bath, and its own entropy is counted in the energy. Bringing molecules together costs a gas's entropy here, so a barrier from the separate reactants probably grows too fast with temperature, by roughly 15 kJ/mol in 100 K, and these rates give no reliable activation energy."}, "known_errors": "These calculations missed their check against measurements, in every method. On 31 measured rates of molecules in water, ωB97M-V's barriers are 13 kJ/mol (17%) off on average, which is over a hundredfold in rate. It orders 49 of 53 clearly different pairs of molecules' rates rightly, but its differences are about as far off as the measured ones are large. Against 19 etch rates of Si, Ge and their compounds, each taken as one site's barrier, it's 27 kJ/mol (30%) off, and orders only 16 of 21 clear pairs rightly, so it doesn't predict selectivities. Its 22 activation energies are 30 kJ/mol (51%) too low on average. No molecule tested an oxidation, fluoride's attack on Si, or any bond of Si or Ge but Si–O, and nothing tested HfO₂, ZrO₂, a low-k film or any III–V compound but AlN. For metals, ωB97M-V's barriers are 15 kJ/mol (29%) too low on average for eight exchanges on dissolved Al and Ga. Against nine etch rates of metals' oxides they are 44 (54%) too low, and order only 8 of 14 clear pairs rightly. In our own tests, three new searches in place of the one, with an earlier and less thorough way of following them up, moved 102 barriers by 4 kJ/mol (6%) on average, 13 of them by over 10, and by at most 26. Converging and vibrating the structures again in a triple-zeta basis on every atom moved 21 smaller cases' barriers by 1.2 kJ/mol (1.4%) on average, and by at most 4. The forces leave out the grid's response. Adding it, on a finer grid, moved 34 structures' free energies by 0.3 kJ/mol on average (0.4% of a typical barrier), and by at most 3.", "separate_reactants": {"about": "The zero of every level is the cluster alone at 1 mol/L, and the etchant together with its waters at 1 mol/L, each in the continuum. Its metal has taken up no more water there, so the other levels include any that it then binds.", "cluster": {"centre": "Zr6", "centre's_charge": 1.94, "centre's_neighbours": [{"atoms": "Zr6–N5", "group": "NH(Zr), which leaves", "length_ang": 2.007, "bond_order": 1.05, "charge": -1.04, "hydrogen_bonds_accepted": 0}, {"atoms": "Zr6–F7", "group": "F", "length_ang": 1.962, "bond_order": 0.72, "charge": -0.56, "hydrogen_bonds_accepted": 0, "angle_from_the_leaving_atom": 108}, {"atoms": "Zr6–F8", "group": "F", "length_ang": 1.952, "bond_order": 0.76, "charge": -0.55, "hydrogen_bonds_accepted": 0, "angle_from_the_leaving_atom": 108}, {"atoms": "Zr6–F9", "group": "F", "length_ang": 1.961, "bond_order": 0.72, "charge": -0.56, "hydrogen_bonds_accepted": 0, "angle_from_the_leaving_atom": 107}], "highest_filled_eV": -9.809, "lowest_empty_eV": 0.483}, "etchant_with_its_waters": {"molecules": "H₂O₂ + 3 H₂O", "highest_filled_eV": -10.452}}, "mechanism": "binding first: the metal takes a new group, beside its waters or in place of one, and the bond breaks afterwards", "lowest_path_found": [{"point": "the reactants' complex", "molecules": "Zr₂H₁₀NO₆F₃ + H₂O₂", "free_energy_at_25_C_kJ_per_mol": {"ωB97M-V": -156.9, "PBE0-D3(BJ)": -138.2, "r²SCAN-D4": -155.4, "LC-ωPBE-D3(BJ)": -158.4, "ωB97M-V in C-PCM": -183.7}, "energy_without_thermal_terms_by_ωB97M-V_kJ_per_mol": -241.5, "centre": "Zr6", "centre's_charge": 1.85, "centre's_neighbours": [{"atoms": "Zr6–N5", "group": "NH₂(Zr), which leaves", "length_ang": 2.331, "bond_order": 0.4, "charge": -0.98, "hydrogen_bonds_accepted": 0}, {"atoms": "Zr6–F7", "group": "F", "length_ang": 1.978, "bond_order": 0.71, "charge": -0.56, "hydrogen_bonds_accepted": 0, "angle_from_the_leaving_atom": 87}, {"atoms": "Zr6–F8", "group": "F", "length_ang": 2.043, "bond_order": 0.56, "charge": -0.58, "hydrogen_bonds_accepted": 1, "angle_from_the_leaving_atom": 84}, {"atoms": "Zr6–F9", "group": "F", "length_ang": 1.997, "bond_order": 0.68, "charge": -0.58, "hydrogen_bonds_accepted": 0, "angle_from_the_leaving_atom": 173}, {"atoms": "Zr6–O13", "group": "OH", "length_ang": 2.041, "bond_order": 0.72, "charge": -0.84, "hydrogen_bonds_accepted": 1, "angle_from_the_leaving_atom": 88}, {"atoms": "Zr6–O14", "group": "OH₂", "length_ang": 2.277, "bond_order": 0.34, "charge": -0.73, "hydrogen_bonds_accepted": 0, "angle_from_the_leaving_atom": 86}]}, {"point": "saddle 1", "what": "Between the two ends of its descents, Zr6–O11 forms.", "unstable_mode_per_cm": "116i", "that_mode_mostly_changes": ["Zr6–O11"], "free_energy_at_25_C_kJ_per_mol": {"ωB97M-V": -135.8, "PBE0-D3(BJ)": -111.9, "r²SCAN-D4": -135.3, "LC-ωPBE-D3(BJ)": -133.7, "ωB97M-V in C-PCM": -166.1}, "energy_without_thermal_terms_by_ωB97M-V_kJ_per_mol": -218.3, "centre": "Zr6", "centre's_charge": 1.9, "centre's_neighbours": [{"atoms": "Zr6–N5", "group": "NH₂(Zr), which leaves", "length_ang": 2.218, "bond_order": 0.56, "charge": -0.98, "hydrogen_bonds_accepted": 0}, {"atoms": "Zr6–F7", "group": "F", "length_ang": 2.047, "bond_order": 0.55, "charge": -0.59, "hydrogen_bonds_accepted": 1, "angle_from_the_leaving_atom": 81}, {"atoms": "Zr6–F8", "group": "F", "length_ang": 1.994, "bond_order": 0.66, "charge": -0.59, "hydrogen_bonds_accepted": 0, "angle_from_the_leaving_atom": 88}, {"atoms": "Zr6–F9", "group": "F", "length_ang": 1.968, "bond_order": 0.73, "charge": -0.56, "hydrogen_bonds_accepted": 0, "angle_from_the_leaving_atom": 122}, {"atoms": "Zr6–O11", "group": "OH(O)", "length_ang": 3.134, "bond_order": 0.07, "charge": -0.44, "hydrogen_bonds_accepted": 0, "angle_from_the_leaving_atom": 70}, {"atoms": "Zr6–O13", "group": "OH", "length_ang": 2.006, "bond_order": 0.8, "charge": -0.82, "hydrogen_bonds_accepted": 1, "angle_from_the_leaving_atom": 125}]}, {"point": "intermediate 1", "what": "an intermediate with the bond whole, and a new group other than water on the metal", "molecules": "Zr₂H₁₂NO₈F₃", "free_energy_at_25_C_kJ_per_mol": {"ωB97M-V": -163.4, "PBE0-D3(BJ)": -135.6, "r²SCAN-D4": -160.7, "LC-ωPBE-D3(BJ)": -164.3, "ωB97M-V in C-PCM": -206.7}, "energy_without_thermal_terms_by_ωB97M-V_kJ_per_mol": -243.0, "centre": "Zr6", "centre's_charge": 1.87, "centre's_neighbours": [{"atoms": "Zr6–N5", "group": "NH₂(Zr), which leaves", "length_ang": 2.295, "bond_order": 0.44, "charge": -0.99, "hydrogen_bonds_accepted": 0}, {"atoms": "Zr6–F7", "group": "F", "length_ang": 1.99, "bond_order": 0.67, "charge": -0.58, "hydrogen_bonds_accepted": 0, "angle_from_the_leaving_atom": 84}, {"atoms": "Zr6–F8", "group": "F", "length_ang": 1.973, "bond_order": 0.72, "charge": -0.56, "hydrogen_bonds_accepted": 0, "angle_from_the_leaving_atom": 89}, {"atoms": "Zr6–F9", "group": "F", "length_ang": 2.005, "bond_order": 0.66, "charge": -0.59, "hydrogen_bonds_accepted": 0, "angle_from_the_leaving_atom": 179}, {"atoms": "Zr6–O11", "group": "OH(O)", "length_ang": 2.349, "bond_order": 0.29, "charge": -0.41, "hydrogen_bonds_accepted": 0, "angle_from_the_leaving_atom": 96}, {"atoms": "Zr6–O13", "group": "OH", "length_ang": 2.082, "bond_order": 0.61, "charge": -0.84, "hydrogen_bonds_accepted": 2, "angle_from_the_leaving_atom": 84}]}, {"point": "saddle 2", "what": "Between the two ends of its descents, H20 moves from O11 to O3.", "unstable_mode_per_cm": "424i", "that_mode_mostly_changes": ["O3–H20", "O11–H20"], "free_energy_at_25_C_kJ_per_mol": {"ωB97M-V": -159.1, "PBE0-D3(BJ)": -131.3, "r²SCAN-D4": -159.3, "LC-ωPBE-D3(BJ)": -160.5, "ωB97M-V in C-PCM": -203.5}, "energy_without_thermal_terms_by_ωB97M-V_kJ_per_mol": -228.9, "centre": "Zr6", "centre's_charge": 1.84, "centre's_neighbours": [{"atoms": "Zr6–N5", "group": "NH₂(Zr), which leaves", "length_ang": 2.318, "bond_order": 0.41, "charge": -0.97, "hydrogen_bonds_accepted": 0}, {"atoms": "Zr6–F7", "group": "F", "length_ang": 2.005, "bond_order": 0.66, "charge": -0.59, "hydrogen_bonds_accepted": 0, "angle_from_the_leaving_atom": 178}, {"atoms": "Zr6–F8", "group": "F", "length_ang": 2.002, "bond_order": 0.64, "charge": -0.59, "hydrogen_bonds_accepted": 0, "angle_from_the_leaving_atom": 86}, {"atoms": "Zr6–F9", "group": "F", "length_ang": 1.983, "bond_order": 0.7, "charge": -0.57, "hydrogen_bonds_accepted": 0, "angle_from_the_leaving_atom": 88}, {"atoms": "Zr6–O11", "group": "OH(O)", "length_ang": 2.3, "bond_order": 0.34, "charge": -0.44, "hydrogen_bonds_accepted": 0, "angle_from_the_leaving_atom": 89}, {"atoms": "Zr6–O13", "group": "OH", "length_ang": 2.06, "bond_order": 0.68, "charge": -0.87, "hydrogen_bonds_accepted": 1, "angle_from_the_leaving_atom": 87}], "other_changing_bonds": [{"atoms": "O3–H20", "length_ang": 1.26, "bond_order": 0.37}, {"atoms": "O11–H20", "length_ang": 1.158, "bond_order": 0.46}]}, {"point": "intermediate 2", "what": "an intermediate with the bond whole, and a new group other than water on the metal", "molecules": "Zr₂H₁₂NO₈F₃", "free_energy_at_25_C_kJ_per_mol": {"ωB97M-V": -194.2, "PBE0-D3(BJ)": -162.3, "r²SCAN-D4": -193.3, "LC-ωPBE-D3(BJ)": -189.7, "ωB97M-V in C-PCM": -238.4}, "energy_without_thermal_terms_by_ωB97M-V_kJ_per_mol": -269.1, "centre": "Zr6", "centre's_charge": 1.79, "centre's_neighbours": [{"atoms": "Zr6–N5", "group": "NH₂(Zr), which leaves", "length_ang": 2.297, "bond_order": 0.44, "charge": -0.99, "hydrogen_bonds_accepted": 0}, {"atoms": "Zr6–F7", "group": "F", "length_ang": 2.071, "bond_order": 0.5, "charge": -0.6, "hydrogen_bonds_accepted": 1, "angle_from_the_leaving_atom": 82}, {"atoms": "Zr6–F8", "group": "F", "length_ang": 2.006, "bond_order": 0.66, "charge": -0.59, "hydrogen_bonds_accepted": 0, "angle_from_the_leaving_atom": 169}, {"atoms": "Zr6–F9", "group": "F", "length_ang": 2.011, "bond_order": 0.62, "charge": -0.61, "hydrogen_bonds_accepted": 0, "angle_from_the_leaving_atom": 90}, {"atoms": "Zr6–O10", "group": "O(O)", "length_ang": 2.063, "bond_order": 0.65, "charge": -0.51, "hydrogen_bonds_accepted": 0, "angle_from_the_leaving_atom": 91}, {"atoms": "Zr6–O11", "group": "OH(O)", "length_ang": 2.234, "bond_order": 0.34, "charge": -0.41, "hydrogen_bonds_accepted": 0, "angle_from_the_leaving_atom": 95}, {"atoms": "Zr6–O14", "group": "OH₂", "length_ang": 2.333, "bond_order": 0.3, "charge": -0.7, "hydrogen_bonds_accepted": 0, "angle_from_the_leaving_atom": 84}]}, {"point": "saddle 3", "what": "Between the two ends of its descents, Zr6–O10 goes from 2.32 to 2.07 Å, Zr6–N5 breaks and H19 moves from O10 to O4.", "unstable_mode_per_cm": "86i", "that_mode_mostly_changes": ["N5–Zr6"], "free_energy_at_25_C_kJ_per_mol": {"ωB97M-V": -126.0, "PBE0-D3(BJ)": -104.3, "r²SCAN-D4": -135.4, "LC-ωPBE-D3(BJ)": -121.1, "ωB97M-V in C-PCM": -162.9}, "energy_without_thermal_terms_by_ωB97M-V_kJ_per_mol": -199.6, "centre": "Zr6", "centre's_charge": 1.87, "centre's_neighbours": [{"atoms": "Zr6–N5", "group": "NH₂(Zr), which leaves", "length_ang": 3.371, "bond_order": 0.06, "charge": -0.95, "hydrogen_bonds_accepted": 0}, {"atoms": "Zr6–F7", "group": "F", "length_ang": 1.994, "bond_order": 0.64, "charge": -0.59, "hydrogen_bonds_accepted": 1, "angle_from_the_leaving_atom": 60}, {"atoms": "Zr6–F8", "group": "F", "length_ang": 2.002, "bond_order": 0.66, "charge": -0.59, "hydrogen_bonds_accepted": 0, "angle_from_the_leaving_atom": 105}, {"atoms": "Zr6–F9", "group": "F", "length_ang": 1.967, "bond_order": 0.72, "charge": -0.56, "hydrogen_bonds_accepted": 0, "angle_from_the_leaving_atom": 166}, {"atoms": "Zr6–O10", "group": "OH(O)", "length_ang": 2.189, "bond_order": 0.38, "charge": -0.42, "hydrogen_bonds_accepted": 0, "angle_from_the_leaving_atom": 80}, {"atoms": "Zr6–O11", "group": "O(O)", "length_ang": 2.055, "bond_order": 0.64, "charge": -0.52, "hydrogen_bonds_accepted": 0, "angle_from_the_leaving_atom": 73}, {"atoms": "Zr6–O13", "group": "OH₂", "length_ang": 2.278, "bond_order": 0.33, "charge": -0.74, "hydrogen_bonds_accepted": 0, "angle_from_the_leaving_atom": 83}], "other_changing_bonds": [{"atoms": "O4–H19", "length_ang": 1.383, "bond_order": 0.27}, {"atoms": "O10–H19", "length_ang": 1.078, "bond_order": 0.56}]}, {"point": "the products' complex", "molecules": "ZrH₁₀NO₅⁺ + ZrH₂O₃F₃⁻", "free_energy_at_25_C_kJ_per_mol": {"ωB97M-V": -239.2, "PBE0-D3(BJ)": -218.4, "r²SCAN-D4": -247.1, "LC-ωPBE-D3(BJ)": -241.6, "ωB97M-V in C-PCM": -283.5}, "energy_without_thermal_terms_by_ωB97M-V_kJ_per_mol": -314.2, "centre": "Zr6", "centre's_charge": 1.87, "centre's_neighbours": [{"atoms": "Zr6–N5", "group": "NH₃(Zr), which leaves", "length_ang": 6.475, "bond_order": 0, "charge": -0.8, "hydrogen_bonds_accepted": 0}, {"atoms": "Zr6–F7", "group": "F", "length_ang": 1.987, "bond_order": 0.69, "charge": -0.58, "hydrogen_bonds_accepted": 0}, {"atoms": "Zr6–F8", "group": "F", "length_ang": 2.013, "bond_order": 0.61, "charge": -0.62, "hydrogen_bonds_accepted": 0}, {"atoms": "Zr6–F9", "group": "F", "length_ang": 2.007, "bond_order": 0.63, "charge": -0.61, "hydrogen_bonds_accepted": 0}, {"atoms": "Zr6–O10", "group": "O(O)", "length_ang": 2.078, "bond_order": 0.57, "charge": -0.52, "hydrogen_bonds_accepted": 1}, {"atoms": "Zr6–O11", "group": "O(O)", "length_ang": 2.069, "bond_order": 0.59, "charge": -0.51, "hydrogen_bonds_accepted": 1}, {"atoms": "Zr6–O12", "group": "OH₂", "length_ang": 2.244, "bond_order": 0.36, "charge": -0.74, "hydrogen_bonds_accepted": 0}]}], "barrier": {"at_25_C_kJ_per_mol": {"ωB97M-V": 68.2, "PBE0-D3(BJ)": 58.0, "r²SCAN-D4": 57.8, "LC-ωPBE-D3(BJ)": 68.6, "ωB97M-V in C-PCM": 75.5}, "range_over_the_methods_kJ_per_mol": 17.7, "that_range_as_percent_of_ωB97M-V's_barrier": 26, "by_ωB97M-V_it_runs": "from intermediate 2 to saddle 3", "its_parts_by_ωB97M-V_kJ_per_mol": {"energy_in_a_vacuum": 94.8, "the_continuum": -25.2, "zero_point_energy": -4.5, "thermal_enthalpy": -2.9, "minus_T_times_entropy": 6.0}, "the_same_rise_by_the_structures'_B3LYP-D4_kJ_per_mol": 48.0}, "rates": [{"celsius": 25, "barrier_by_ωB97M-V_kJ_per_mol": 68.2, "log10_of_the_rate_per_second_with_1_mol_per_L_of_etchant": {"ωB97M-V": 0.8, "PBE0-D3(BJ)": 2.6, "r²SCAN-D4": 2.7, "LC-ωPBE-D3(BJ)": 0.8, "ωB97M-V in C-PCM": -0.4}}, {"celsius": 80, "barrier_by_ωB97M-V_kJ_per_mol": 69.2, "log10_of_the_rate_per_second_with_1_mol_per_L_of_etchant": {"ωB97M-V": 2.6, "PBE0-D3(BJ)": 4.1, "r²SCAN-D4": 4.2, "LC-ωPBE-D3(BJ)": 2.6, "ωB97M-V in C-PCM": 1.5}}], "other_minima": [{"point": "intermediate 3", "what": "an intermediate with the bond whole, and a new group other than water on the metal", "molecules": "Zr₂H₁₂NO₈F₃", "free_energy_at_25_C_kJ_per_mol": {"ωB97M-V": -179.6, "PBE0-D3(BJ)": -148.1, "r²SCAN-D4": -180.7, "LC-ωPBE-D3(BJ)": -175.1, "ωB97M-V in C-PCM": -218.2}, "energy_without_thermal_terms_by_ωB97M-V_kJ_per_mol": -261.3, "centre": "Zr6", "centre's_charge": 1.78, "centre's_neighbours": [{"atoms": "Zr6–N5", "group": "NH₂(Zr), which leaves", "length_ang": 2.385, "bond_order": 0.38, "charge": -0.98, "hydrogen_bonds_accepted": 0}, {"atoms": "Zr6–F7", "group": "F", "length_ang": 2.037, "bond_order": 0.57, "charge": -0.64, "hydrogen_bonds_accepted": 0, "angle_from_the_leaving_atom": 84}, {"atoms": "Zr6–F8", "group": "F", "length_ang": 2.005, "bond_order": 0.66, "charge": -0.59, "hydrogen_bonds_accepted": 0, "angle_from_the_leaving_atom": 168}, {"atoms": "Zr6–F9", "group": "F", "length_ang": 2.034, "bond_order": 0.58, "charge": -0.64, "hydrogen_bonds_accepted": 0, "angle_from_the_leaving_atom": 84}, {"atoms": "Zr6–O10", "group": "O(O)", "length_ang": 2.095, "bond_order": 0.56, "charge": -0.52, "hydrogen_bonds_accepted": 1, "angle_from_the_leaving_atom": 95}, {"atoms": "Zr6–O11", "group": "O(O)", "length_ang": 2.092, "bond_order": 0.56, "charge": -0.52, "hydrogen_bonds_accepted": 1, "angle_from_the_leaving_atom": 89}, {"atoms": "Zr6–O14", "group": "OH₂", "length_ang": 2.509, "bond_order": 0.23, "charge": -0.72, "hydrogen_bonds_accepted": 0, "angle_from_the_leaving_atom": 82}]}], "net_reaction": {"about": "That bond's reaction with the neutral reagent, between separate molecules in the continuum with no explicit water, each at 1 mol/L but for water, which is pure. The form of [NH2][Zr]([OH])([OH])[OH] that is used has NH₃(Zr) and O(Zr) in place of the named form's NH₂(Zr) and OH(Zr), since none was found that is clearly lower by ωB97M-V. Against eight measured equilibria, ωB97M-V's net reactions are 28 kJ/mol (109%) too favourable for the four in which HF replaces a borate's OH, and 6 (47%) off on average for the rest.", "smiles": "OO + [OH][Zr]([OH])([OH])[NH][Zr]([F])([F])[F] >> O[O][Zr]([F])([F])[F] + [NH2][Zr]([OH])([OH])[OH]", "free_energy_at_25_C_kJ_per_mol": {"ωB97M-V": -64.5, "PBE0-D3(BJ)": -61.2, "r²SCAN-D4": -74.8, "LC-ωPBE-D3(BJ)": -65.0, "CCSD(T)": -85.6, "ωB97M-V in C-PCM": -50.0}, "energy_without_thermal_terms_by_ωB97M-V_kJ_per_mol": -74.9}, "other_saddles_or_held_points": {"about": "These are the structures' own B3LYP-D4 energies, with no thermal terms, above the reactants' complex. None is on the paths above.", "list": [{"between": ["intermediate 3", "intermediate 2"], "is_a_saddle": true, "energy_kJ_per_mol": 4.0, "changing_bonds_ang": ["O–H 1.23", "O–H 1.18"]}, {"between": ["the products' complex", "intermediate 3"], "is_a_saddle": true, "energy_kJ_per_mol": 45.6, "changing_bonds_ang": ["N–Zr 3.39"]}]}, "starts_in_the_search": 8735, "series": ["MF₃–NHM(OH)₃, in which what changes is the element M", "ZrF₃–NHZr(OH)₃ with each etchant"], "structures_ang": {"the separate cluster": ["O 0.910 1.630 2.292", "Zr 0.044 0.120 1.326", "O 1.282 -1.317 0.774", "O -1.541 -0.437 2.387", "N -0.583 0.780 -0.550", "Zr -0.047 -0.054 -2.295", "F 1.909 0.024 -2.418", "F -0.896 0.964 -3.727", "F -0.626 -1.928 -2.252", "H 1.824 1.933 2.192", "H 1.152 -2.274 0.700", "H -2.240 -1.053 2.127", "H -1.188 1.612 -0.557"], "the reactants' complex": ["O 1.321 -1.948 -1.118", "Zr 1.028 0.035 -1.429", "O 0.752 2.297 -1.184", "O 2.436 0.478 -2.740", "N 1.055 0.370 0.753", "Zr -0.945 0.855 1.847", "F 0.108 1.980 3.087", "F -0.624 -0.936 2.777", "F -2.681 1.038 2.817", "O -0.654 -2.977 0.310", "O -0.050 -3.247 1.591", "O -0.850 -0.112 -2.101", "O -1.304 2.289 0.441", "O -1.917 -0.552 0.344", "H 2.164 -2.402 -0.973", "H 0.641 2.819 -1.994", "H 3.209 1.052 -2.638", "H 1.685 1.151 0.965", "H 0.123 -2.640 -0.238", "H -0.231 -2.413 2.093", "H -0.055 2.462 -0.603", "H -1.218 0.326 -2.883", "H 1.462 -0.448 1.217", "H -2.090 2.310 -0.125", "H -1.773 -0.299 -0.604", "H -1.592 -1.489 0.387"], "saddle 1": ["O -1.958 -1.454 0.303", "Zr -0.908 -0.739 -1.299", "O -0.407 -2.284 -2.456", "O -2.419 -0.052 -2.389", "N -0.706 1.297 -0.236", "Zr 0.844 1.974 1.198", "F 2.048 1.584 -0.412", "F -0.634 2.710 2.315", "F 1.614 3.784 1.130", "O 0.252 -1.289 2.677", "O -0.835 -0.362 2.438", "O 0.844 0.313 -2.347", "O 1.795 0.790 2.509", "O 0.874 -1.496 0.023", "H -2.922 -1.362 0.323", "H 0.336 -2.552 -3.013", "H -2.805 -0.353 -3.222", "H -0.690 1.998 -0.989", "H 1.001 -0.628 2.764", "H -1.314 -0.796 1.666", "H 1.419 -0.249 -2.891", "H 2.746 0.839 2.690", "H 1.433 0.809 -1.721", "H 0.724 -1.580 0.996", "H 1.290 -2.321 -0.270", "H -1.621 1.418 0.213"], "intermediate 1": ["O -1.392 -1.392 0.954", "Zr -1.023 -0.796 -0.991", "O -1.046 -2.557 -1.950", "O -2.828 -0.084 -1.313", "N -0.092 1.217 -0.556", "Zr 0.684 1.821 1.517", "F -1.238 2.173 1.889", "F 1.411 3.473 0.718", "F 1.332 2.377 3.331", "O 1.044 -1.043 2.992", "O -0.009 -0.137 2.614", "O -0.274 -0.130 -3.115", "O 2.177 0.422 1.137", "O 1.165 -1.280 -0.562", "H -2.306 -1.482 1.262", "H -0.415 -2.953 -2.567", "H -3.520 0.567 -1.150", "H 0.700 1.363 -1.192", "H 1.764 -0.733 2.380", "H -0.610 -0.699 1.961", "H -0.318 0.797 -3.402", "H -0.575 -0.661 -3.870", "H 3.097 0.705 1.016", "H 1.661 -0.686 0.084", "H 1.399 -2.198 -0.355", "H -0.790 1.916 -0.832"], "saddle 2": ["O -0.992 2.855 -0.816", "Zr 0.315 1.353 -0.695", "O 1.205 -0.468 -1.401", "O 1.946 2.251 -0.130", "N -0.150 0.655 1.359", "Zr 0.436 -1.420 2.209", "F 0.974 -3.230 2.883", "F 2.294 -0.962 1.619", "F 0.395 -0.601 4.014", "O -0.864 -2.542 -0.478", "O 0.446 -2.235 0.058", "O 0.563 1.783 -2.970", "O -1.531 -1.971 1.945", "O -1.472 0.019 -1.253", "H -1.774 3.006 -1.365", "H 2.169 -0.469 -1.498", "H 2.802 2.436 0.271", "H 0.276 1.336 1.998", "H -1.403 -2.458 0.369", "H 0.861 -1.436 -0.671", "H -0.075 2.357 -3.423", "H 0.758 1.049 -3.575", "H -2.290 -1.378 2.043", "H -1.378 -0.951 -1.072", "H -2.350 0.279 -0.933", "H -1.161 0.741 1.512"], "intermediate 2": ["O 1.833 -1.503 -0.953", "Zr 1.166 0.415 -1.200", "O 2.761 1.311 -0.417", "O 0.152 2.517 -1.487", "N -0.068 0.601 0.683", "Zr -0.678 -1.198 1.975", "F -1.805 -1.659 0.299", "F -1.564 -2.691 2.980", "F -0.359 -0.099 3.629", "O 1.301 -1.746 2.178", "O 0.815 -2.604 1.089", "O -0.934 -0.367 -1.783", "O 1.379 0.628 -3.175", "O -2.673 -0.024 2.269", "H 1.255 -2.207 0.237", "H 2.971 2.213 -0.141", "H 0.477 3.061 -2.223", "H 0.451 1.236 1.299", "H 0.036 3.121 -0.736", "H -3.245 0.127 1.498", "H -2.675 0.800 2.781", "H -1.364 -0.926 -1.084", "H -0.939 1.097 0.468", "H 0.770 0.878 -3.883", "H -1.000 -0.853 -2.620", "H 1.938 -2.128 -1.685"], "saddle 3": ["O 1.051 -1.281 -2.777", "Zr -0.066 0.117 -1.283", "O 1.604 -0.364 -0.176", "O -0.762 1.704 -0.132", "N -1.245 -1.314 -0.374", "Zr -0.933 -0.742 2.933", "F -0.272 -2.452 2.150", "F -2.360 -1.844 3.803", "F -0.336 -0.196 4.726", "O -1.286 1.304 2.239", "O -2.478 0.445 2.277", "O -1.155 0.464 -2.936", "O 1.205 -0.198 2.366", "O 1.420 1.735 -2.237", "H 1.989 -1.487 -2.638", "H 2.480 -0.670 -0.449", "H 1.415 -0.272 1.368", "H -2.240 -1.451 -0.557", "H -1.074 1.491 1.198", "H 2.059 2.165 -1.646", "H 1.026 2.449 -2.765", "H -1.033 0.303 -3.880", "H -0.911 -2.084 0.206", "H 1.486 0.691 2.633", "H -0.522 2.623 -0.320", "H 0.939 -1.136 -3.730"], "the products' complex": ["O -1.595 0.846 0.106", "Zr 0.180 1.135 -1.272", "O -0.289 3.002 -1.607", "O 1.377 1.362 0.391", "N -1.529 0.525 -2.824", "Zr 0.332 -1.674 2.975", "F -0.606 -2.660 4.423", "F 1.567 -3.241 2.707", "F 0.555 -0.035 4.111", "O -0.784 -2.112 1.277", "O -1.307 -0.903 1.975", "O 1.967 -0.682 1.800", "O 1.532 0.757 -2.673", "O 0.149 -1.096 -0.917", "H -1.492 0.194 0.879", "H -0.195 -1.535 -0.067", "H 1.314 2.149 0.952", "H -1.589 -0.488 -2.961", "H -2.457 0.832 -2.520", "H -1.986 1.658 0.465", "H 1.745 0.157 1.248", "H 2.493 -1.260 1.226", "H -0.862 3.774 -1.675", "H 1.935 -0.036 -3.051", "H 0.919 -1.604 -1.215", "H -1.374 0.936 -3.750"], "intermediate 3": ["O 0.422 -1.404 -1.533", "Zr -0.005 0.819 -1.538", "O 1.969 0.706 -0.423", "O 0.041 2.749 -1.108", "N -1.112 0.165 0.264", "Zr -0.240 -0.990 2.160", "F -1.711 -2.342 1.763", "F 0.128 -1.839 3.939", "F 0.234 0.879 2.808", "O 1.727 -1.054 1.441", "O 0.922 -2.163 0.875", "O -1.392 0.788 -2.901", "O 1.530 0.760 -3.241", "O -2.320 -0.093 3.241", "H 1.080 -1.735 -2.164", "H 2.291 1.534 -0.032", "H 2.427 0.431 -3.066", "H -1.570 1.003 0.639", "H 0.587 3.249 -0.485", "H -2.949 -0.774 3.529", "H -2.179 0.477 4.013", "H -1.865 0.632 -3.725", "H -1.881 -0.432 -0.061", "H 1.267 0.406 -4.107", "H 1.944 0.011 0.328", "H 0.656 -1.787 -0.615"]}, "run_times": ["search by a learned potential (OrbMol-v2) plus a model of solvation (26 atoms): 1,008 s on 32 vCPUs (AMD EPYC).", "convergence of saddles, with the descents to their ends, by B3LYP-D4 in C-PCM water, in PySCF, 13 runs (26 atoms): 536 to 2,262 s each on 16 vCPUs (AMD EPYC, Intel Xeon).", "relaxation of the lowest candidates by B3LYP-D4 in C-PCM water, in PySCF, 9 runs (26 atoms): 264 to 1,092 s each on 16 vCPUs (AMD EPYC, Intel Xeon).", "search by a learned potential (OrbMol-v2) plus a model of solvation, 8 runs (10 to 26 atoms): 28 to 1,525 s each on 16 vCPUs (AMD EPYC, Intel Xeon).", "vibrations by B3LYP-D4 in C-PCM water, in PySCF, 10 runs (26 atoms): 612 to 1,157 s each on 32 vCPUs (AMD EPYC, Intel Xeon).", "def2-TZVPD single points in PySCF, in four functionals in SMD water, and in ωB97M-V also in C-PCM and a vacuum, 15 runs (26 atoms): 725 to 1,301 s each on 8 vCPUs (AMD EPYC, Intel Xeon).", "relaxation of the lowest candidates by B3LYP-D4 in C-PCM water, in PySCF (13 atoms): 342 s on 8 vCPUs (AMD EPYC).", "vibrations by B3LYP-D4 in C-PCM water, in PySCF (13 atoms): 264 s on 16 vCPUs (AMD EPYC).", "relaxation of the lowest candidates by B3LYP-D4 in C-PCM water, in PySCF, 4 runs (4 to 13 atoms): 19 to 130 s each on 4 vCPUs (AMD EPYC).", "vibrations by B3LYP-D4 in C-PCM water, in PySCF, 4 runs (4 to 13 atoms): 13 to 184 s each on 4 vCPUs (AMD EPYC, Intel Xeon).", "search by a learned potential (OrbMol-v2) plus a model of solvation, 3 runs (4 to 10 atoms): 31 to 226 s each on 4 vCPUs (AMD EPYC).", "def2-TZVPD single points in PySCF, in four functionals in SMD water, and in ωB97M-V also in C-PCM and a vacuum, 5 runs (4 to 13 atoms): 22 to 357 s each on 4 vCPUs (AMD EPYC, Intel Xeon)."]}